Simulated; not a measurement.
{"formula": "Cr", "space_group": "Im-3m", "property": "thermal expansion", "method": {"name": "the quasi-harmonic approximation to first order (Grüneisen's relation), by finite displacements in r²SCAN", "program": "The DFT code for the forces and stresses, with our own scripts for the phonons and their sums", "known_error": "In our test of r²SCAN on 24 metals, mostly elements, the mean coefficient near 300 K was typically 10% from the measured one, and nine in ten were within 27%."}, "notes": ["The phonons are frozen waves at 14 special wavevectors, in supercells of up to 12 atoms, with the crystal pulled and pushed by up to 0.8%.", "The modes and the stiffness are kept as at 0 K, so above 300 K a real crystal's coefficient usually rises further than these do.", "The full quasi-harmonic approximation, which lets the crystal soften as it swells, is no surer than the first order. Here it takes each frequency as a straight line in the strain, which raised its value by 1 to 8% in our test on seven cubic crystals.", "Left out are defects, melting and other changes of phase, and any anharmonicity beyond the modes' shift with strain.", "The spins are held in their order of 0 K at every temperature, so the change of volume as that order is lost, as in Invar, is left out too, as is their heat capacity.", "In our test the first-order coefficient in plain r²SCAN was 15% too low for Ti, and 11% for Cu.", "In our test of r²SCAN on magnetic metals, the mean coefficient was 1% too high for Fe, 18% too high for Co, 19% too low for Ni (against values from memory), and 2.4 times the measured one for Cr, which is near its Néel point.", "The electrons are smeared by 0.25 eV, which weakens any anomaly that comes from the Fermi surface.", "A mean coefficient is over the directions, and at one temperature unless a range is named. The bulk moduli are Reuss's bound. Those at 0 and 300 K are the static lattice's at those temperatures' volumes, so they have only the softening that comes from swelling. The modes are grouped by frequency, and their Grüneisen parameters are weighted by heat capacity. Those, the thermal pressures and any compliances are at the volume of 0 K with zero-point motion, and the mean coefficient is the thermal pressure over three times the modulus there.", "The remaining notes are on the crystal's structure and ground state.", "r²SCAN can give a metal moments that are too large, or that the real one lacks, and can choose the wrong order.", "r²SCAN's large moments on Cr made several metals' volumes over 5% too large in our tests."], "caution": "The crystal's structure or ground state is in some doubt; see the notes after the results.", "values": {"mean_linear_expansion_at_300_K_1e-6_per_K": 12.2, "mean_linear_expansion_by_temperature_1e-6_per_K": {"100 K": 5.7, "200 K": 10.7, "300 K": 12.2, "400 K": 12.8, "500 K": 13.1, "700 K": 13.3, "1000 K": 13.3, "1300 K": 13.2}, "mean_linear_expansion_from_300_to_1000_K_1e-6_per_K": 13.1, "fully_quasi_harmonic_expansion_at_300_K_1e-6_per_K": 12.9, "electrons_part_of_expansion_1e-6_per_K": -0.1, "mean_gruneisen_parameter_at_300_K": 1.31, "mean_frequency_by_third_of_the_modes_cm-1": {"lowest": 186, "middle": 239, "highest": 279}, "gruneisen_parameter_by_third_of_the_modes": {"lowest": 1.1, "middle": 1.4, "highest": 1.5}, "part_of_mean_expansion_by_third_of_the_modes_1e-6_per_K": {"lowest": 3.7, "middle": 4.2, "highest": 4.4}, "thermal_pressure_at_300_K_MPa_per_K": 3.7, "zero_point_swelling_percent_of_volume": 0.71, "volume_at_300_K_Å3_per_atom": 13.16, "density_at_300_K_g_per_cm3": 6.56, "static_bulk_modulus_GPa": 105, "bulk_modulus_at_0_K_GPa": 102, "bulk_modulus_at_300_K_GPa": 99, "heat_capacity_at_constant_pressure_at_300_K_J_per_K_mol_atoms": 22.8, "specific_heat_at_300_K_J_per_g_K": 0.439, "electrons_part_of_heat_capacity_J_per_K_mol_atoms": 0.1}, "measured": ["The measured heat capacity is 23.4 J/(K·mol of atoms), at 298 K, from a thermochemical table (quoted by the CRC Handbook of Chemistry and Physics, 2000).", "The measured linear thermal expansion is 5.1 × 10⁻⁶/K, in an anomaly at the antiferromagnetic transition, at 293 K, from a compilation of the literature, on a vacuum-annealed sample (assessed by Corruccini and Gniewek, NBS Monograph 29, 1961).", "A measured heat capacity also includes any share of the spins.", "Measured: Grüneisen parameter 0.94 (bcc).", "Measured: Grüneisen parameter 1.19.", "Measured: Grüneisen parameter 1.3.", "Measured: bulk modulus 160 GPa (298 K).", "Measured: bulk modulus 160 GPa (bcc).", "Measured: density 7200 kg/m³ (at STP).", "Measured: density 7.19 g/cm³ (wrought metal).", "Measured: heat capacity 24 J/(mol K) (bcc).", "Measured: heat capacity 23.4 J/(mol K) (standard conditions).", "Measured: heat capacity 23.3 J/(K·mol of atoms) (300 K, bulk).", "Measured: linear thermal expansion coefficient 4.9 10⁻⁶/K (298 K, CRC Handbook value).", "Measured: linear thermal expansion coefficient 6.2 10⁻⁶/K (298 K, wrought).", "Measured: volume 11.99 Å³/atom (diffraction)."], "structure": {"cell": {"a": 2.961}, "sites": [["Cr", "2a", 0, 0, 0]], "relaxed_in": "r²SCAN", "starting_structure": "a measured one from the Crystallography Open Database"}, "ground_state": {"method": "r²SCAN", "program": "dft", "energy_above_hull_meV_per_atom": 0, "magnetic_order": "antiferromagnetic"}, "notes_on_the_results": {"notes": ["As a check, a set that samples the zone more coarsely (6 special wavevectors, in supercells of up to 8 atoms) gives a mean coefficient of 12.2 × 10⁻⁶/K and a mean Grüneisen parameter of 1.30. Both sets were chosen by the learned potential PET-OMat, which gives 7.9 × 10⁻⁶/K for the mean coefficient, on a structure that the potential relaxed and DFT didn't.", "In the coarser set of wavevectors, the Grüneisen parameters of the groups of modes differ by up to 0.02, and their mean frequencies by up to 1%.", "No mode at these wavevectors has a negative Grüneisen parameter.", "In DFT the crystal passes our test of stability at the wavevectors that give these numbers, near the volume that zero-point motion gives it. It is stable throughout the zone in the learned potential PET-OMat, on a structure that the potential relaxed and DFT didn't.", "A separate calculation of its harmonic spectrum, by frozen waves, found no imaginary mode at its own wavevectors.", "The remaining notes are on the crystal's structure and ground state.", "Its volume ends 8% larger than in the measured structure from which it began, which is beyond the usual error.", "Learned potentials relaxed some other structures of this formula and put them higher, and DFT didn't calculate them, so one may still be lower."]}, "run_times": {"this_property": ["The learned potential PET-OMat, relaxation, and quasi-harmonic phonons in supercells (1-atom unit cell): 26 s on 4 vCPUs (AMD EPYC).", "r²SCAN single point, 10 runs (spin-polarised): from 4 s (2 atoms, 8,788 k-points) to 1.9 min (4 atoms, 8×8×8 k-mesh) on 4 vCPUs, summing to 5.6 min.", "r²SCAN single point, 36 runs (spin-polarised): from 27 s (8 atoms, 256 k-points) to 92 s (12 atoms, 200 k-points) on 16 vCPUs, summing to 29 min.", "Together these used 8.2 vCPU-hours."]}}